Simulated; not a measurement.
{"formula": "Ti10CuSn6", "space_group": "P-31m", "property": "Bader charges", "method": {"name": "r²SCAN, with Bader's analysis of the density", "program": "our DFT code", "known_error": "In our tests on over 100 crystals, our DFT code's and VASP's mean charges of an element differed by 0.01 e in the median, and by about 0.3 e at most, in perchlorates, where our DFT code's match a calculation with all the electrons."}, "notes": ["Sites are numbered by element in the order of the structure's list, and are given only where an element's atoms differ by 0.05 e or more.", "A Bader charge is not an oxidation state: in a salt it's usually smaller, and in an alloy it also counts how the atoms share the space.", "Our own script averages the atoms' charges, and gives any maximum of the density on a bond between two like atoms of a non-metal or metalloid to those atoms.", "Electrons between the atoms, as in an electride, count as an atom's unless the density has a maximum there.", "The values leave out spin–orbit coupling.", "The remaining notes are on the crystal's structure and ground state.", "r²SCAN can give a metal moments that are too large, or that the real one lacks, and can choose the wrong order."], "caution": "The crystal's structure or ground state is in some doubt; see the notes after the results.", "values": {"mean_charges_e": {"Ti": 1.08, "Cu": -1.29, "Sn": -1.59}, "charges_of_unlike_sites_e": {"Ti1": 0.99, "Ti2": 0.99, "Ti3": 1.14}, "mean_basin_volumes_Å3": {"Ti": 12.7, "Cu": 20.2, "Sn": 28.0}}, "structure": {"cell": {"a": 8.109, "c": 5.539}, "sites": [["Ti", "2c", "1/3", "2/3", 0], ["Ti", "2d", "1/3", "2/3", 0.5], ["Ti", "6k", 0.2567, 0, 0.2656], ["Cu", "1a", 0, 0, 0], ["Sn", "6k", 0.3877, 0, 0.7561]], "relaxed_in": "r²SCAN", "starting_structure": "a calculated one from the Materials Project"}, "ground_state": {"method": "r²SCAN", "program": "our DFT code", "energy_above_hull_meV_per_atom": 17, "magnetic_order": "antiferromagnetic", "kind_of_order_is_decided_in_this_method": false}, "notes_on_the_results": {"notes": ["The remaining notes are on the crystal's structure and ground state.", "The magnetic order is undecided, since the lowest states are too close to rank with confidence.", "In its magnetic order, a distortion strains the crystal by up to 0.8% and shifts atoms by up to 0.08 Å, which is averaged out in the structure that is given."]}, "run_times": {"this_property": ["Our DFT code, r²SCAN single point with Bader charges (34 atoms, 180 k-points, spin-polarised): 17 min on 16 vCPUs (AMD EPYC)."]}}